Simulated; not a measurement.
{"formula": "MgCdTeSe", "space_group": "R3m", "property": "piezoelectric response", "method": {"name": "r²SCAN+rVV10, from the Berry phases and stresses of strained cells, the Born charges and the vibrations at Γ, at 0 K, with the response to a field in r²SCAN", "program": "dft", "known_error": "In our tests of r²SCAN on three crystals like wurtzite, d₃₃ was 2 to 20% from the measured one, and a soft crystal's coefficients, or those whose electrons' and atoms' parts largely cancel, can be much further off."}, "notes": ["The coefficients are the independent ones of one domain, in Voigt's notation, with x along a and y in the plane of a and b. e is for a held strain, and d for a free crystal. Both change sign in the inverted crystal.", "The values leave out spin–orbit coupling.", "The remaining notes are on the crystal's structure and ground state.", "The gap in r²SCAN+rVV10 is typically 20 to 30% too narrow, by our tests.", "With spin–orbit coupling a gap in r²SCAN+rVV10 is usually too narrow, so it needn't be nearer the real one than the gap without."], "structure": {"cell": {"a": 4.409, "c": 21.656}, "sites": [["Mg", "3a", 0, 0, 0], ["Cd", "3a", 0, 0, 0.4864], ["Te", "3a", 0, 0, 0.8709], ["Se", "3a", 0, 0, 0.364]], "relaxed_in": "r²SCAN+rVV10", "starting_structure": "a calculated one from the Alexandria database"}, "values": {"largest_longitudinal_e_C_per_m2": 0.25, "largest_longitudinal_d_pC_per_N": 5.5, "largest_shear_d_pC_per_N": 8.4, "size_of_hydrostatic_d_pC_per_N": 0.7, "largest_longitudinal_g_mV_m_per_N": 71.5, "largest_thickness_coupling_k2_percent": 1.2, "largest_shear_thickness_coupling_k2_percent": 1.9, "largest_clamped_film_e31f_C_per_m2": 0.2, "largest_harvesting_figure_GPa": 0.52, "e_C_per_m2": {"e15": 0.04, "e22": 0.13, "e31": 0.09, "e33": -0.25}, "d_pC_per_N": {"d15": -0.2, "d22": 3.9, "d31": 2.4, "d33": -5.5}, "elastic_constants_GPa": {"C11": 70.0, "C12": 35.1, "C13": 30.1, "C33": 71.7, "C44": 12.3, "C14": -6.1}}, "ground_state": {"method": "r²SCAN+rVV10", "program": "dft", "energy_above_hull_meV_per_atom": 72, "magnetic_order": "none"}, "notes_on_the_results": {"notes": ["The longitudinal e is largest in size along c, at −0.25 C/m². Of that, +0.58 comes from the electrons with the atoms held, and −0.83 from the atoms' shifts, to which the vibration at 173 cm⁻¹ (65% Se and 34% Cd, by kinetic energy) gives −0.46.", "A plate's most nearly longitudinal thickness vibration has a coupling k² of up to 1.2%, with the plate's normal along c. Along it, the static permittivity with the cell held is 8.5, and the stiffness against stretching is 72 GPa. A shear thickness vibration's k² is up to 1.9%, with the normal along (x, y, z) = (0.00, 0.62, 0.79). Its motion is along (x, y, z) = (0.00, 0.77, −0.64), with an e of 0.18 C/m² in size and a stiffness at zero field of 21.3 GPa. The static permittivity along that normal is 8.5.", "In a film that its substrate holds in the plane, the transverse coefficient e₃₁,f, which is the charge on its faces for a stretch in the plane, is up to 0.20 C/m² in size, with the film's normal along (x, y, z) = (0.00, −0.83, 0.56). With that normal, e₃₁,f is +0.20 C/m² for a stretch along (x, y, z) = (1.00, 0.00, 0.00), against −0.11 for one across that. Of the +0.20, −0.48 comes from the electrons with the atoms held, and +0.68 from the atoms' shifts. The harvesting figure e₃₁,f²/ε is up to 0.52 GPa, with the normal along (x, y, z) = (0.00, −0.83, 0.56), where the film's relative permittivity is 8.5.", "In size, the largest longitudinal d is 5.5 pC/N, along c. The largest voltage coefficient g of a plate with electrodes on its faces, which is d over the free crystal's permittivity, both along its normal, is 71.5 mV m/N, along c. The largest shear coefficient of any cut is 8.4 pC/N in size, with the field along (x, y, z) = (0.00, 0.66, 0.75), and the shear in a plane that contains the field. The hydrostatic coefficient, which is the polarisation that an equal pressure on all sides gives, is 0.7 pC/N in size. For a field along the polar axis, in whichever sense gives the larger result, the least of the three principal strain coefficients is −2.4 pC/N."]}, "run_times": {"this_property": ["r²SCAN+rVV10 finite-difference Γ-point phonons with their ground state (4 atoms, 196 k-points): 22 s on 16 vCPUs (AMD EPYC).", "r²SCAN DFPT permittivity and Born charges with their ground state (4 atoms, 196 k-points, further k-points of its own for the field's response): 46 s on 4 vCPUs (AMD EPYC).", "r²SCAN+rVV10 single point with Berry-phase polarisation, 5 runs (4 atoms, 8×8×8 k-mesh): 15 to 26 s each on 4 vCPUs (AMD EPYC), summing to 1.9 min.", "Together these used 17 vCPU-minutes."]}}